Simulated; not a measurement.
{"formula": "La2Pd3Zn4Al", "space_group": "P-4m2", "property": "Bader charges", "method": {"name": "r²SCAN, with Bader's analysis of the density", "program": "our DFT code", "known_error": "In our tests on over 100 crystals, our DFT code's and VASP's mean charges of an element differed by 0.01 e in the median, and by about 0.3 e at most, in perchlorates, where our DFT code's match a calculation with all the electrons."}, "notes": ["Sites are numbered by element in the order of the structure's list, and are given only where an element's atoms differ by 0.05 e or more.", "A Bader charge is not an oxidation state: in a salt it's usually smaller, and in an alloy it also counts how the atoms share the space.", "Our own script averages the atoms' charges, and gives any maximum of the density on a bond between two like atoms of a non-metal or metalloid to those atoms.", "Electrons between the atoms, as in an electride, count as an atom's unless the density has a maximum there."], "structure": {"cell": {"a": 4.153, "c": 11.263}, "sites": [["La", "2g", 0, 0.5, 0.2532], ["Pd", "1a", 0, 0, 0], ["Pd", "2g", 0, 0.5, 0.635], ["Zn", "1c", 0.5, 0.5, 0.5], ["Zn", "1d", 0, 0, 0.5], ["Zn", "2g", 0, 0.5, 0.8644], ["Al", "1b", 0.5, 0.5, 0]], "relaxed_in": "r²SCAN", "starting_structure": "a calculated one from the Alexandria database"}, "values": {"mean_charges_e": {"La": 1.56, "Pd": -1.05, "Zn": -0.2, "Al": 0.84}, "charges_of_unlike_sites_e": {"Pd1": -1.0, "Pd2": -1.07, "Zn1": 0.14, "Zn2": 0.13, "Zn3": -0.54}, "mean_basin_volumes_Å3": {"La": 22.3, "Pd": 22.8, "Zn": 16.8, "Al": 13.8}}, "ground_state": {"method": "r²SCAN", "program": "our DFT code", "energy_above_hull_meV_per_atom": 58, "magnetic_order": "none"}, "run_times": {"this_property": ["Our DFT code, r²SCAN single point with Bader charges (10 atoms, 432 k-points): 52 s on 4 vCPUs (AMD EPYC)."]}}